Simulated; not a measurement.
{"formula": "CsNa2VO4", "space_group": "I-42m", "property": "Bader charges", "method": {"name": "r²SCAN, with Bader's analysis of the density", "program": "our DFT code", "known_error": "In our tests on over 100 crystals, our DFT code's and VASP's mean charges of an element differed by 0.01 e in the median, and by about 0.3 e at most, in perchlorates, where our DFT code's match a calculation with all the electrons."}, "notes": ["A Bader charge is not an oxidation state: in a salt it's usually smaller, and in an alloy it also counts how the atoms share the space.", "Our own script averages the atoms' charges, and gives any maximum of the density on a bond between two like atoms of a non-metal or metalloid to those atoms.", "The remaining notes are on the crystal's structure and ground state.", "In a chromate or an alkali metal's vanadate, the gap in r²SCAN can be too wide, as four were by 15 to 23% in our tests."], "values": {"mean_charges_e": {"Cs": 0.83, "Na": 0.89, "V": 2.23, "O": -1.21}, "mean_basin_volumes_Å3": {"Cs": 32.4, "Na": 9.4, "V": 7.7, "O": 18.7}}, "structure": {"cell": {"a": 5.878, "c": 7.737}, "sites": [["Cs", "2a", 0, 0, 0], ["Na", "4d", 0, 0.5, 0.25], ["V", "2b", 0, 0, 0.5], ["O", "8i", 0.1674, 0.1674, 0.3695]], "relaxed_in": "r²SCAN", "starting_structure": "a calculated one from the Alexandria database"}, "ground_state": {"method": "r²SCAN", "program": "our DFT code", "energy_above_hull_meV_per_atom": 31, "magnetic_order": "none"}, "run_times": {"this_property": ["Our DFT code, r²SCAN single point with Bader charges (8 atoms, 7×7×7 k-mesh): 14 s on 4 vCPUs (Intel Xeon)."]}}